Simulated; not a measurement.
{"formula": "LaSi", "space_group": "Pnma", "property": "relaxed structure and ground state", "method": {"name": "r²SCAN", "program": "ABINIT 10.8.3", "in_general": "The crystal is relaxed with density functional theory in ABINIT, a plane-wave PAW code, using r²SCAN, a meta-GGA functional, with spin. DFT starts from a learned potential's guess (PET-MAD or PET-OMat) where that lies near the starting structure, and from the starting structure too where the guess goes far. A few collinear magnetic orders are tried wherever a moment survives, and the relaxation keeps the starting symmetry unless such an order lowers it. All this is at 0 K, for perfectly ordered crystals, without zero-point energy, spin–orbit coupling, a Hubbard U or long-range dispersion forces. ABINIT's PAW files are the JTH set, which was made with PBE."}, "values": {"volume_Å3_per_atom": 25.9, "density_g_per_cm3": 5.35, "formation_energy_eV_per_atom": -0.786, "band_gap_eV": 0.0, "magnetic_order": "none"}, "structure": {"cell": {"a": 8.505, "b": 4.011, "c": 6.074}, "sites": [["La", "4c", 0.1798, 0.25, 0.1129], ["Si", "4c", 0.0332, 0.25, 0.616]], "relaxed_in": "r²SCAN", "starting_structure": "a measured one from the Crystallography Open Database", "before_relaxation": {"space_group": "Pnma", "cell": {"a": 8.38, "b": 3.99, "c": 6.02}, "sites": [["La", "4c", 0.1801, 0.25, 0.1136], ["Si", "4c", 0.0303, 0.25, 0.6087]]}}, "measured": ["Measured at an unlisted temperature: a = 8.380 Å, b = 3.990 Å and c = 6.020 Å (Raman and Steinfink, Acta Crystallographica 22, 688, 1967; COD 2310388). The relaxed volume is 2.9% larger. In the measured cell, the relaxed fractional coordinates put every atom within 0.05 Å of its measured place."], "notes_on_the_results": {"notes": ["Relaxed LaSi: space group Pnma, 8 atoms in the primitive cell, 25.90 Å³ per atom, 5.35 g/cm³", "Neighbours: La has 7 Si at 3.16 to 3.31 Å and 8 La (4 at 3.83, 2 at 3.91 and 2 at 4.01 Å). Si has 2 Si at 2.52 Å (106° apart) and 7 La at 3.16 to 3.31 Å.", "Formation energy: −0.786 eV per atom, from double hcp La (space group P6_3/mmc) and Si (space group Fd-3m).", "Magnetism: no moments. No lower state came from starting with parallel spins. The first, coarse run had moments, which died in the relaxation.", "Band gap (r²SCAN): none, so it is a metal. The density of states at the Fermi level, averaged over about 0.1 eV, is 0.81 per eV per atom."]}, "run_times": {"this_calculation": ["ABINIT, r²SCAN single point, 4 runs (8 atoms): from 1.9 min (120 k-points, light settings) to 6.6 min (120 k-points, spin-polarised, light settings) on 16 vCPUs (AMD EPYC), summing to 16 min.", "The learned potential PET-OMat, finite-difference Hessian to precondition DFT's relaxation, 3 runs (8 atoms): 9 to 10 s each on 4 vCPUs (AMD EPYC), summing to 28 s.", "ABINIT, r²SCAN relaxation, 3 runs (8 atoms, 4 steps): from 12 min (240 k-points) to 1.8 h (96 k-points, spin-polarised) on 16 vCPUs (AMD EPYC), summing to 2.4 h.", "ABINIT, r²SCAN single point with band energies (8 atoms, 240 k-points, bands at 135 k-points): 9.6 min on 16 vCPUs (AMD EPYC).", "Together these used 45 vCPU-hours."]}}